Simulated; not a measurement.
{"formula": "K2AgVSe4", "space_group": "Fddd", "property": "dielectric response", "method": {"name": "r²SCAN perturbation theory for the field, and r²SCAN+rVV10 finite displacements for the vibrations, at 0 K", "program": "dft", "known_error": "In our tests against measurements, in r²SCAN, electronic permittivities over 5, in transition metals' compounds, were typically 16% too high (12 crystals), and static ones under 20 in those compounds were 13% off (10, mostly measured at room temperature)."}, "notes": ["In our tests on crystals that have gaps under 1.5 eV and no Pb or Bi, the electronic permittivity was up to 40% off.", "The indices and the reflectance, at normal incidence, hold well below the gap and above the vibrations, and the polarisability is by Clausius and Mossotti's relation. A single permittivity is a mean over directions, and the single index and the reflectance follow from the mean electronic permittivity. The principal indices are listed lowest first, and the birefringence is their spread.", "Tensors have x along a and y in the plane of a and b, and a Born tensor is that of the atom at its site's listed position, with a row for each direction of the field.", "The listed frequencies are harmonic, at Γ and transverse, with each degenerate set given once, and a negative one is imaginary. Stability away from Γ wasn't calculated.", "The remaining notes are on the crystal's structure and ground state.", "r²SCAN+rVV10 puts Cu's and Ag's filled d levels too high, so such a compound's gap is typically 0.6 to 1.1 eV too narrow, and can close."], "caution": "Some of these results are doubtful; see the notes after them.", "structure": {"origin_choice": 2, "cell": {"a": 5.949, "b": 13.206, "c": 22.789}, "sites": [["K", "16g", 0.125, 0.125, 0.4416], ["Ag", "8a", 0.125, 0.125, 0.125], ["V", "8b", 0.125, 0.125, 0.625], ["Se", "32h", 0.0833, 0.2708, 0.935]], "relaxed_in": "r²SCAN+rVV10", "starting_structure": "a measured one from the Crystallography Open Database"}, "values": {"static_permittivity": 8.35, "electronic_permittivity": 5.49, "ionic_permittivity": 2.86, "refractive_index": 2.34, "principal_refractive_indices": [2.195, 2.293, 2.529], "birefringence": 0.335, "reflectance_below_the_gap": 0.161, "electronic_polarisability_Å3_per_formula_unit": 32.0, "static_permittivity_tensor": [[9.48, 0, 0], [0, 8.72, 0], [0, 0, 6.87]], "electronic_permittivity_tensor": [[6.4, 0, 0], [0, 5.26, 0], [0, 0, 4.82]], "born_charges_e": [{"site": "K", "mean": 1.22, "tensor": [[1.1, 0.03, 0], [0.08, 1.35, 0], [0, 0, 1.21]]}, {"site": "Ag", "mean": 0.37, "tensor": [[0.33, 0, 0], [0, 0.39, 0], [0, 0, 0.39]]}, {"site": "V", "mean": 2.12, "tensor": [[2.96, 0, 0], [0, 1.95, 0], [0, 0, 1.44]]}, {"site": "Se", "mean": -1.23, "tensor": [[-1.37, 1.08, -0.9], [0.46, -1.26, 0.82], [-0.29, 0.68, -1.07]]}], "infrared_active_frequencies_cm-1": [50, 50, 51, 73, 84, 107, 112, 114, 119, 124, 124, 146, 152, 188, 358, 363, 366], "permittivity_that_each_adds": [0.13, 0.03, 0.0, 0.47, 0.51, 0.54, 0.02, 0.38, 0.36, 0.01, 0.01, 0.04, 0.05, 0.0, 0.19, 0.09, 0.06], "other_optical_frequencies_cm-1": [-6, 25, 32, 40, 51, 72, 81, 90, 93, 108, 110, 119, 121, 124, 126, 127, 133, 133, 145, 153, 162, 162, 189, 236, 239, 357, 368, 373], "highest_polar_longitudinal_frequency_cm-1": 374}, "ground_state": {"method": "r²SCAN+rVV10", "program": "dft", "energy_above_hull_meV_per_atom": 0, "magnetic_order": "none"}, "notes_on_the_results": {"notes": ["The least direct gap is only 1.30 eV in r²SCAN+rVV10, whose gaps are usually too narrow, so the electronic permittivity and the figures that grow with it may be too large. In our tests r²SCAN's ε∞ was 7% above measurement in GaAs, but 29% in Cu₂O, whose band edge has d states.", "Of the 2.86 that the ions add to the mean permittivity, 0.54 comes from the vibration at 107 cm⁻¹ (kinetic energy 61% K and 30% Se), 0.51 from that at 84 cm⁻¹ (70% K and 17% Se) and 0.47 from that at 73 cm⁻¹ (83% K and 14% Se).", "The lowest optical vibration's kinetic energy is 62% Se and 37% K, and the highest one's 72% V and 27% Se.", "The lowest frequency is too near zero to tell whether the crystal would distort, since for such a vibration a real one under 20 cm⁻¹ can't be told from an imaginary one.", "The structure's symmetry forbids piezoelectricity."]}, "run_times": {"this_property": ["r²SCAN+rVV10 finite-difference Γ-point phonons with their ground state (16 atoms, 81 k-points): 2.3 min on 16 vCPUs (AMD EPYC).", "r²SCAN DFPT permittivity and Born charges with their ground state (16 atoms, 81 k-points, further k-points of its own for the field's response): 2.2 min on 4 vCPUs (Intel Xeon 6975P-C).", "Together these used 45 vCPU-minutes."]}}